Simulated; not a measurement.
{"formula": "Ba2PrWO6", "space_group": "C2/m", "property": "effective masses", "method": {"name": "r²SCAN+U without spin–orbit coupling or phonons, as the bare bands' conductivity masses, averaged over each edge's carriers at 300 K", "program": "Our DFT code and BoltzTraP2 26.3.1"}, "notes": ["A carrier's mass is the harmonic mean over directions.", "The distance to the next band is the least at one k-point, among the states within 0.1 eV of the edge.", "The masses are averaged over magnetic domains.", "Spin–orbit coupling on its heavy atoms can change the masses markedly.", "Real 4f levels, which are left out, can lie within the gap, and then take the place of a band edge.", "The moments are held in their order, which a real crystal may have lost at 300 K. Another order, even of nearly the same energy, can halve or double a heavy mass.", "These masses can depend strongly on the U, and with the same U two codes differed by a quarter in one of our tests. Real carriers in such a crystal may hop as small polarons, which are left out.", "The remaining notes are on the crystal's structure and ground state.", "Pr is calculated as trivalent, with its 4f electrons held in the core, so their moment and levels are left out. Its PAW file is pslibrary's, regenerated with an added f projector that was set by agreement with VASP.", "Pr's filled 4f level can really lie above the anions' bands, and narrow the gap greatly.", "VASP's runs for spin–orbit coupling didn't start from the ground state's filling of the orbitals, and with a U they may have ended in others.", "The gap in r²SCAN+U may be too narrow, but a U on Mo or W can also open a gap in a crystal that is really a metal.", "The ground state's values with spin–orbit coupling are our DFT code's without it, plus the changes that VASP finds in r²SCAN+U, since our DFT code can't add it with our PAW files that hold 4f electrons in the core.", "The magnetic orders were compared without spin–orbit coupling, which is strong on W, and can change which is lowest.", "r²SCAN+U can choose the wrong magnetic order, or give one to a crystal that really has none.", "A U can give moments to a compound with one d electron that really has none, as it does the metal SrVO₃, and VO₂, whose ions really pair."], "caution": "Some of these results are doubtful; see the notes after them.", "structure": {"cell": {"a": 10.402, "b": 6.114, "c": 6.155, "beta": 125.57}, "sites": [["Ba", "4i", 0.2476, 0, 0.7387], ["Pr", "2a", 0, 0, 0], ["W", "2d", 0, 0.5, 0.5], ["O", "4i", 0.2783, 0, 0.2131], ["O", "8j", 0.036, 0.2668, 0.3072]], "relaxed_in": "r²SCAN+U (U = 3 eV on W)", "starting_structure": "a calculated one from the Alexandria database"}, "values": {"electron_mass_mₑ": 0.83, "electron_masses_by_direction_mₑ": {"at 3° from the normal to the bc plane": 0.54, "at 3° from c": 1.1, "along b": 1.1}, "electron_density_of_states_mass_mₑ": 1.7, "effective_density_of_conduction_states_at_300_K_per_cm3": 5.4e+19, "distance_to_the_next_conduction_band_of_its_spin_eV": 0.15, "hole_mass_mₑ": 3.1, "hole_masses_by_direction_mₑ": {"at 7° from c": 2.1, "along b": 2.3, "at 7° from the normal to the bc plane": 15}, "hole_density_of_states_mass_mₑ": 3.9, "effective_density_of_valence_states_at_300_K_per_cm3": 1.9e+20, "distance_to_the_next_valence_band_of_its_spin_eV": 2.42}, "ground_state": {"method": "r²SCAN+U", "program": "our DFT code", "energy_above_hull_meV_per_atom": 26, "magnetic_order_without_4f_moments": "antiferromagnetic"}, "notes_on_the_results": {"notes": ["The magnetic cell is twice as large as the crystal's primitive cell. That folds the bands, so the next band can be the same one, brought from another wavevector.", "The remaining notes are on the crystal's structure and ground state.", "The lowest calculated mixture of competing phases rests on the fitted energy of W, with which that metal's compounds are usually off by 0.1 eV for each of its atoms, and seldom by over 0.3. Alloys and other metal-rich compounds of W are left out in r²SCAN+U, and one of them might lower the mixture."], "on_the_method": {"known_error": "We have no test on magnets or on bands as narrow as its holes', whose masses depend strongly on the functional and the U, and whose real carriers often hop as small polarons."}}, "run_times": {"this_property": ["Our DFT code, r²SCAN+U single point with band energies, 5 runs (20 atoms, 108 k-points, spin-polarised): from 48 s (bands at 85 k-points) to 80 s (bands at 320 k-points) on 16 vCPUs (Intel Xeon), summing to 5.6 min.", "BoltzTraP2, band interpolation and Boltzmann transport (20 atoms, 8 bands, 601 irreducible k-points): 7 s on 4 vCPUs (AMD EPYC).", "Together these used 91 vCPU-minutes."]}}